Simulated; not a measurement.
{"formula": "TiRhIn", "space_group": "P4/mmm", "property": "plasma frequency and Fermi velocity", "method": {"name": "r²SCAN", "program": "The DFT code and BoltzTraP2 26.3.1", "known_error": "In our tests on 28 metals, its plasma frequencies missed the measured ones by 13% in the median and were mostly too high, most of all in the magnets Fe and FeSn, at 1.7 and 2.6 times the measured."}, "notes": ["BoltzTraP2 interpolated the bands from 1224 irreducible k-points. The sums over the Fermi surface are at 300 K, without spin–orbit coupling. The plasma frequency is Drude's, unscreened. All electrons are taken to have one mean free path λ, which isn't calculated. Correlations that make electrons heavier are left out.", "These are the figures of the magnetic order that is given, and can change much with that order."], "caution": "The crystal's structure or ground state is in some doubt; see the notes after the results.", "structure": {"cell": {"a": 2.997, "c": 11.317}, "sites": [["Ti", "2g", 0, 0, 0.3035], ["Rh", "2h", 0.5, 0.5, 0.1688], ["In", "1a", 0, 0, 0], ["In", "1d", 0.5, 0.5, 0.5]], "relaxed_in": "r²SCAN", "starting_structure": "a calculated one from the Alexandria database"}, "values": {"plasma_frequency_eV": 2.01, "rms_fermi_velocity_1e5_m_per_s": 2.99, "resistivity_times_mean_free_path_1e-16_ohm_m2": 39.4, "lowest_plasma_frequency_eV": 1.78, "highest_plasma_frequency_eV": 2.41, "resistivity_times_mean_free_path_along_best_axis_1e-16_ohm_m2": 29.5, "resistivity_times_mean_free_path_along_worst_axis_1e-16_ohm_m2": 47.3}, "ground_state": {"method": "r²SCAN", "program": "dft", "energy_above_hull_meV_per_atom": 77, "magnetic_order": "antiferromagnetic"}, "notes_on_the_results": {"notes": ["The plasma frequency is 1.78 eV in the ab plane and 2.41 along c, with a root mean square of 2.01. On their own k-mesh, these sums have 0.29 states per eV and atom at the Fermi level.", "The resistivity times λ is 47.3 × 10⁻¹⁶ Ω m² in the ab plane and 29.5 along c, with a harmonic mean of 39.4.", "The remaining notes are on the crystal's structure and ground state.", "Only some starts reach its moments, and DFT often gives such a metal moments that the real one lacks, so this one's may not be real."]}, "run_times": {"this_property": ["r²SCAN single point with band energies (6 atoms, 864 k-points, bands at 84 k-points, spin-polarised): 68 s on 4 vCPUs (Intel Xeon).", "r²SCAN single point with band energies, 7 runs (6 atoms, 864 k-points, spin-polarised): from 26 s (bands at 198 k-points) to 47 s (bands at 320 k-points) on 16 vCPUs (Intel Xeon), summing to 4.2 min.", "BoltzTraP2, band interpolation and Boltzmann transport, 4 runs (6 atoms, 12 bands): from 6 s (198 irreducible k-points) to 18 s (1,224 irreducible k-points) on 4 vCPUs, summing to 38 s.", "Together these used 75 vCPU-minutes."]}}